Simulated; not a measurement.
{"material": "amorphous SiO₂/largely crystalline HfO₂ with an oxide layer of 75% U and 25% Te", "family": "dipole layers between amorphous silica and largely crystalline hafnia", "design": {"dopant": "Te", "codopant": "U", "share": 75}, "added_cations_1e14_per_cm2": {"Te": 1.81, "U": 5.44}, "method": "Learned potentials made this structure. NEP89 quenched the two films, and PET-MAD relaxed them, and then, with every mass set to 25 u, melted the middle of the stack at 5000 K, held it at 3200 K for 4.5 ps, cooled it to 1400 K in 9 ps and then to 100 K, and relaxed it. r²SCAN at 500 eV (PAW, Γ point, dipole correction) then relaxed it for up to 12 steps, towards 0.12 eV/Å. Atoms tagged 0 stayed where the potentials put them, and those tagged 2 moved as one body. The undoped stacks' and crystalline oxides' values were calculated beforehand in the DFT code, with the same PAW files. A threshold shift is the vacuum step of a blank, which is the same stack with a layer of HfO₂, less this stack's.", "check_against_measurements": "This method missed its check: for six elements, differences between mean shifts were 0.32 V off, where 0.25 was allowed and predicting no change gives 0.44. That supports a large change's direction, and not its size. The other quantities are unchecked. No measured shift was compared for Te. No measured shift was compared for U.", "limits": "There is no silicon channel, gate metal or fixed charge, and the layer was put at the interface by hand. The potentials have no explicit long-range electrostatics. PET-MAD's energies favour large dipoles more than r²SCAN's do, so it probably exaggerates differences between layers. The slab's free faces can set its gap. The melt's height is fixed by an assumed volume for each oxide, which the added thickness mostly repeats.", "note": "This is one small glass. Its step scatters from glass to glass by 0.6 to 1.2 V, depending on the layer, so only the mean of many is a prediction. A state's shares are as the DFT code divides it among the atoms, and another division would give other shares.", "zero_of_the_shifts": "The blank only adds HfO₂ to HfO₂, which should shift nothing, yet its vacuum step lies 0.26 ± 0.05 V from that of the stack with no layer, for an unknown cause. So the zero of these shifts is unsure by about that much, and those from the blank were mostly more negative than the measured ones.", "threshold_shift_of_all_cells_V": {"mean": -0.305, "standard_error": 0.071, "cells": 121, "mean_from_the_stack_with_no_layer": -0.029}, "r2SCAN": {"vacuum_step_hafnia_less_silica_eV": -0.669, "slab_gap_eV": 1.479, "highest_filled_state_shares": {"O": 0.75, "Si": 0.0, "Hf": 0.04, "U": 0.05, "Te": 0.16}, "lowest_empty_state_shares": {"O": 0.1, "Si": 0.0, "Hf": 0.0, "U": 0.9, "Te": 0.0}, "threshold_shift_V": -1.153, "largest_force_left_eV_per_angstrom": 0.08, "dopants": {"Te": {"effective_coordination_number": 4.22, "oxygen_bond_angstrom": 2.016, "share_of_its_oxygens_on_Si": 0.22, "share_of_its_oxygens_on_Hf": 0.67}, "U": {"effective_coordination_number": 3.91, "oxygen_bond_angstrom": 1.979, "share_of_its_oxygens_on_Si": 0.23, "share_of_its_oxygens_on_Hf": 0.5}}, "Si_O_Si_bridges": 42, "oxygens_on_one_Si": 12, "O_O_bonds": 0}, "structure_from_the_learned_potentials": {"cell_angstrom": [10.5, 10.5, 30.0], "elements": "O O Si O O O O O O Si Si Si Si O O Si O Si O O O Si Si O O Si O O Si O O O O Si O Si Si O O Si O O O O O O O O Si O O O Si O O O O Si Si Si Si O Si Si O O O O O Si O O Hf O O Hf O Hf Hf O O O Hf Hf O O Hf O Hf O Hf O O O Hf O Hf O O O O O Hf O O O O O O O O O O O O O O O O Hf O O Hf Hf O O O Hf O O Hf Hf O O O Hf O O Hf Hf O Hf Hf Hf U O O O O O O O Te U O O O O O O O O U O O O U O O U O O U Te", "tags": "110010010100100011101110111010101001111001101001011001010110000100111010212121212121211122222212111112212222111211112111111211222211222212212122111111111111111111111111111111", "positions_angstrom": [[1.719, 2.425, 10.002], [4.528, 8.483, 9.7], [0.344, 5.976, 5.972], [9.718, 9.804, 5.161], [5.726, 10.162, 16.588], [4.152, 6.838, 7.659], [7.251, 0.693, 5.045], [8.584, 3.301, 13.442], [0.529, 8.757, 7.279], [8.894, 8.247, 10.639], [0.458, 9.596, 8.652], [3.5, 6.407, 6.232], [2.267, 4.933, 12.836], [6.832, 5.11, 6.522], [0.654, 3.058, 7.704], [5.507, 4.121, 6.391], [6.984, 10.419, 9.5], [0.398, 7.214, 12.658], [7.758, 5.503, 8.847], [6.113, 8.684, 7.665], [3.035, 1.874, 7.949], [7.247, 0.078, 11.124], [7.363, 5.606, 10.385], [4.323, 5.068, 5.775], [1.52, 6.169, 12.13], [2.739, 7.084, 16.69], [3.134, 1.788, 14.466], [5.189, 3.599, 7.899], [1.512, 1.962, 8.477], [5.562, 2.706, 5.519], [5.818, 5.409, 10.806], [8.28, 10.356, 7.248], [8.421, 9.54, 11.511], [6.818, 10.139, 7.932], [4.544, 0.043, 5.129], [1.714, 9.704, 11.601], [5.07, 4.429, 11.891], [5.828, 9.984, 11.692], [9.566, 8.911, 9.297], [5.759, 1.071, 5.682], [3.595, 9.379, 7.279], [7.622, 7.216, 10.581], [0.072, 0.894, 17.49], [9.48, 6.137, 6.902], [4.029, 0.461, 10.067], [8.721, 3.647, 7.252], [3.735, 7.748, 5.27], [1.445, 9.415, 9.987], [0.486, 8.895, 5.645], [1.401, 0.76, 11.974], [8.179, 4.375, 11.131], [1.92, 6.02, 6.45], [4.563, 8.34, 8.083], [10.008, 2.494, 11.357], [1.916, 9.595, 5.2], [6.45, 2.44, 9.691], [0.292, 7.362, 5.076], [4.479, 9.625, 10.86], [8.532, 2.915, 11.852], [8.717, 0.44, 5.777], [3.476, 9.358, 5.651], [0.119, 4.393, 5.493], [10.071, 3.192, 6.488], [1.097, 2.285, 11.488], [9.642, 1.796, 5.775], [0.574, 0.648, 8.275], [9.901, 7.266, 11.397], [0.946, 8.763, 12.681], [6.141, 4.096, 13.079], [8.234, 5.179, 7.389], [10.224, 6.65, 14.013], [5.866, 0.78, 7.278], [6.619, 6.071, 23.428], [6.777, 6.967, 17.599], [4.87, 7.184, 23.137], [6.771, 7.219, 19.683], [6.618, 4.698, 24.9], [5.076, 4.6, 20.758], [1.371, 3.407, 24.528], [2.003, 0.001, 19.041], [3.121, 4.698, 24.899], [10.021, 3.103, 21.035], [8.37, 8.657, 24.524], [3.138, 1.743, 19.328], [1.372, 9.912, 22.942], [8.3, 0.648, 19.125], [8.352, 4.316, 20.825], [6.426, 8.484, 21.382], [3.119, 6.071, 23.426], [3.119, 9.948, 24.9], [10.12, 0.824, 23.424], [10.12, 4.7, 24.901], [3.12, 2.257, 24.955], [6.62, 7.507, 24.953], [1.569, 9.793, 20.872], [1.371, 4.662, 22.944], [10.095, 6.772, 19.325], [3.436, 3.447, 20.412], [5.992, 4.44, 18.566], [8.76, 3.379, 18.815], [1.439, 7.627, 15.864], [8.368, 4.662, 22.946], [8.37, 3.407, 24.528], [10.141, 0.294, 20.992], [10.12, 2.259, 24.952], [3.119, 7.507, 24.951], [4.87, 1.936, 23.138], [10.12, 7.51, 24.952], [5.937, 1.282, 14.258], [4.809, 6.494, 19.655], [7.65, 1.548, 11.663], [8.368, 9.912, 22.94], [10.301, 8.711, 18.009], [0.97, 8.012, 20.258], [6.609, 0.566, 21.361], [2.994, 0.782, 21.292], [8.369, 7.186, 23.137], [3.028, 5.687, 21.392], [6.723, 5.885, 21.315], [9.976, 1.877, 19.282], [9.975, 6.138, 17.426], [6.608, 3.374, 20.944], [2.851, 7.034, 19.896], [6.619, 0.821, 23.428], [4.471, 3.851, 15.802], [2.705, 7.981, 18.038], [10.119, 9.95, 24.894], [1.371, 8.657, 24.524], [4.869, 9.909, 22.943], [1.371, 1.939, 23.137], [8.207, 9.884, 20.738], [1.36, 4.245, 20.806], [4.871, 4.66, 22.942], [6.621, 2.257, 24.954], [6.62, 9.948, 24.899], [4.87, 8.655, 24.527], [8.678, 8.093, 20.088], [8.37, 1.938, 23.137], [3.119, 0.821, 23.428], [0.331, 5.701, 15.734], [1.369, 7.187, 23.136], [6.566, 0.785, 18.022], [10.119, 6.072, 23.428], [4.871, 3.406, 24.526], [1.08, 9.688, 17.096], [6.46, 9.371, 19.142], [4.246, 7.231, 16.107], [8.824, 4.667, 15.624], [7.813, 8.385, 15.397], [2.32, 5.548, 16.906], [1.312, 2.736, 19.333], [3.832, 5.194, 12.583], [5.14, 9.821, 20.832], [4.719, 2.183, 9.226], [1.968, 5.02, 14.415], [7.042, 2.519, 16.99], [5.141, 9.015, 14.395], [2.56, 10.157, 15.98], [5.101, 1.292, 19.142], [10.092, 5.692, 21.211], [0.835, 3.579, 16.174], [3.286, 9.362, 11.913], [6.13, 7.924, 15.866], [1.738, 3.461, 12.374], [1.381, 5.619, 19.383], [3.282, 8.586, 21.069], [7.434, 4.492, 17.336], [3.215, 2.016, 17.329], [4.408, 3.19, 11.107], [2.722, 3.521, 15.998], [8.221, 5.735, 19.305], [6.522, 5.566, 15.379], [4.462, 0.45, 14.886], [7.7, 5.0, 13.904]]}, "structure_after_r2SCAN": {"cell_angstrom": [10.5, 10.5, 30.0], "elements": "O O Si O O O O O O Si Si Si Si O O Si O Si O O O Si Si O O Si O O Si O O O O Si O Si Si O O Si O O O O O O O O Si O O O Si O O O O Si Si Si Si O Si Si O O O O O Si O O Hf O O Hf O Hf Hf O O O Hf Hf O O Hf O Hf O Hf O O O Hf O Hf O O O O O Hf O O O O O O O O O O O O O O O O Hf O O Hf Hf O O O Hf O O Hf Hf O O O Hf O O Hf Hf O Hf Hf Hf U O O O O O O O Te U O O O O O O O O U O O O U O O U O O U Te", "tags": "110010010100100011101110111010101001111001101001011001010110000100111010212121212121211122222212111112212222111211112111111211222211222212212122111111111111111111111111111111", "positions_angstrom": [[1.858, 2.405, 9.937], [4.538, 8.438, 9.709], [0.344, 5.976, 5.972], [9.718, 9.804, 5.161], [5.929, 10.094, 16.534], [4.152, 6.838, 7.659], [7.251, 0.693, 5.045], [8.674, 3.29, 13.38], [0.529, 8.757, 7.279], [8.917, 8.245, 10.676], [0.458, 9.596, 8.652], [3.5, 6.407, 6.232], [2.332, 4.936, 12.816], [6.832, 5.11, 6.522], [0.654, 3.058, 7.704], [5.507, 4.121, 6.391], [7.085, 10.342, 9.491], [0.472, 7.215, 12.658], [7.754, 5.519, 8.84], [6.113, 8.684, 7.665], [3.027, 1.861, 7.818], [7.296, 0.081, 11.096], [7.387, 5.607, 10.384], [4.323, 5.068, 5.775], [1.581, 6.165, 12.1], [2.881, 6.986, 16.726], [3.269, 1.65, 14.494], [5.189, 3.599, 7.899], [1.537, 1.942, 8.406], [5.562, 2.706, 5.519], [5.852, 5.359, 10.817], [8.28, 10.356, 7.248], [8.447, 9.536, 11.551], [6.818, 10.139, 7.932], [4.544, 0.043, 5.129], [1.758, 9.721, 11.561], [5.158, 4.422, 11.976], [5.862, 10.019, 11.654], [9.598, 8.906, 9.334], [5.759, 1.071, 5.682], [3.595, 9.379, 7.279], [7.65, 7.208, 10.609], [0.27, 0.782, 17.609], [9.48, 6.137, 6.902], [4.122, 0.412, 9.909], [8.721, 3.647, 7.252], [3.735, 7.748, 5.27], [1.489, 9.417, 9.957], [0.486, 8.895, 5.645], [1.415, 0.776, 11.914], [8.214, 4.361, 11.08], [1.92, 6.02, 6.45], [4.563, 8.34, 8.083], [10.09, 2.55, 11.245], [1.916, 9.595, 5.2], [6.327, 2.263, 9.631], [0.292, 7.362, 5.076], [4.531, 9.638, 10.809], [8.612, 2.922, 11.79], [8.717, 0.44, 5.777], [3.476, 9.358, 5.651], [0.119, 4.393, 5.493], [10.071, 3.192, 6.488], [1.168, 2.304, 11.422], [9.642, 1.796, 5.775], [0.574, 0.648, 8.275], [9.928, 7.267, 11.436], [1.029, 8.762, 12.646], [6.235, 4.148, 13.153], [8.234, 5.179, 7.389], [10.358, 6.65, 14.034], [5.866, 0.78, 7.278], [6.771, 6.051, 23.494], [6.976, 6.965, 17.642], [5.022, 7.165, 23.203], [6.925, 7.195, 19.721], [6.77, 4.678, 24.966], [5.232, 4.582, 20.843], [1.524, 3.388, 24.594], [2.23, -0.095, 19.095], [3.273, 4.678, 24.965], [10.15, 3.066, 21.125], [8.522, 8.638, 24.59], [3.326, 1.71, 19.396], [1.525, 9.893, 23.008], [8.449, 0.646, 19.188], [8.499, 4.301, 20.915], [6.588, 8.458, 21.431], [3.271, 6.051, 23.492], [3.272, 9.928, 24.966], [10.272, 0.805, 23.49], [10.272, 4.681, 24.967], [3.272, 2.238, 25.021], [6.772, 7.487, 25.019], [1.737, 9.744, 20.951], [1.524, 4.642, 23.01], [10.255, 6.733, 19.362], [3.624, 3.421, 20.457], [6.249, 4.436, 18.544], [8.981, 3.375, 18.868], [1.59, 7.575, 15.914], [8.52, 4.643, 23.012], [8.522, 3.387, 24.594], [10.302, 0.254, 21.035], [10.272, 2.239, 25.018], [3.271, 7.487, 25.017], [5.022, 1.916, 23.204], [10.272, 7.49, 25.018], [5.954, 1.154, 14.104], [4.967, 6.439, 19.707], [7.733, 1.565, 11.574], [8.52, 9.892, 23.006], [10.495, 8.614, 18.023], [1.13, 7.979, 20.304], [6.748, 0.528, 21.415], [3.142, 0.751, 21.356], [8.522, 7.167, 23.203], [3.175, 5.644, 21.453], [6.884, 5.866, 21.375], [10.141, 1.83, 19.398], [10.047, 5.994, 17.465], [6.761, 3.357, 20.986], [3.006, 6.993, 19.972], [6.772, 0.802, 23.494], [4.571, 3.724, 15.775], [2.846, 7.879, 18.086], [10.271, 9.931, 24.96], [1.523, 8.638, 24.59], [5.022, 9.889, 23.009], [1.524, 1.919, 23.203], [8.354, 9.855, 20.784], [1.511, 4.215, 20.88], [5.023, 4.64, 23.008], [6.773, 2.237, 25.02], [6.773, 9.928, 24.965], [5.022, 8.635, 24.593], [8.842, 8.075, 20.116], [8.522, 1.918, 23.203], [3.272, 0.802, 23.494], [0.452, 5.644, 15.74], [1.522, 7.167, 23.202], [6.735, 0.708, 18.026], [10.271, 6.053, 23.494], [5.023, 3.386, 24.592], [1.323, 9.626, 17.205], [6.638, 9.354, 19.191], [4.393, 7.115, 16.173], [9.041, 4.597, 15.541], [7.946, 8.172, 15.281], [2.436, 5.456, 16.904], [1.475, 2.653, 19.482], [3.899, 5.211, 12.592], [5.289, 9.776, 20.918], [4.558, 2.303, 9.291], [2.03, 4.969, 14.392], [7.286, 2.506, 17.055], [5.31, 8.844, 14.366], [2.873, 10.01, 16.08], [5.277, 1.294, 19.085], [10.253, 5.667, 21.258], [0.947, 3.494, 16.177], [3.341, 9.455, 11.886], [6.285, 7.8, 15.884], [1.827, 3.469, 12.302], [1.54, 5.569, 19.433], [3.435, 8.539, 21.162], [7.746, 4.457, 17.406], [3.233, 2.01, 17.418], [4.508, 3.127, 11.26], [2.823, 3.417, 15.97], [8.378, 5.713, 19.376], [6.714, 5.436, 15.473], [4.57, 0.255, 14.817], [7.847, 4.98, 13.943]]}, "run_times": ["melt and quench of 2 cells with the learned potential PET-MAD, 64 runs (174 atoms): 2,227 to 6,177 s each on 4 vCPUs (AMD EPYC, Intel Xeon).", "r²SCAN relaxation, 127 runs (174 atoms): 573 to 6,241 s each on 16 vCPUs (AMD EPYC, Intel Xeon).", "HSE06 single point, 4 runs (174 atoms): 844 to 1,177 s each on 16 vCPUs (AMD EPYC)."]}